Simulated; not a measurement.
{"formula": "Cs3RbCd2F9", "space_group": "P-3m1", "property": "electric field gradients and quadrupole couplings", "method": {"name": "r²SCAN", "program": "dft", "known_error": "In our tests on 74 crystals, none a known magnet or with a U, 83 quadrupole couplings lay typically 10% from the measured ones, but small ones can be far off, and in four salts with nearly degenerate d orbitals Fe's Mössbauer splittings were mostly 1.6 to 3 times too large."}, "notes": ["The gradients are for atoms at rest. Vzz is the tensor's principal value of largest size. A coupling is the size of eQVzz/h, for the isotope's tabulated quadrupole moment Q (Stone, IAEA, INDC(NDS)-0833, 2021). A site's number counts its element's sites in the structure's order.", "The gradients are those of the magnetic state, whose order, uneven filling of the orbitals or slight distortion can give a site a gradient or an asymmetry that the structure's symmetry forbids. Where it makes a site's atoms differ, the largest is given. An NQR line leaves out the hyperfine field of that order, which would split it.", "The remaining notes are on the crystal's structure and ground state.", "Without a U, r²SCAN can turn an insulating oxide or halide with moments into a metal.", "r²SCAN can give a metal moments that are too large, or that the real one lacks, and can choose the wrong order."], "caution": "Some of these results are doubtful; see the notes after them.", "values": {"sites": {"Cs1": {"Vzz_1e21_V_per_m2": -2.11, "asymmetry": 0.0, "isotope": "133Cs", "quadrupole_coupling_size_MHz": 0.175, "highest_NQR_line_MHz": 0.038}, "Cs2": {"Vzz_1e21_V_per_m2": 1.72, "asymmetry": 0.0, "isotope": "133Cs", "quadrupole_coupling_size_MHz": 0.143, "highest_NQR_line_MHz": 0.031}, "Rb": {"Vzz_1e21_V_per_m2": -4.57, "asymmetry": 0.0, "Vzz_axis": "along c", "isotope": "87Rb", "quadrupole_coupling_size_MHz": 14.7, "highest_NQR_line_MHz": 7.37}, "Cd": {"Vzz_1e21_V_per_m2": 1.59, "asymmetry": 0.0}, "F1": {"Vzz_1e21_V_per_m2": 13.3, "asymmetry": 0.02}, "F2": {"Vzz_1e21_V_per_m2": 8.96, "asymmetry": 0.02}}}, "structure": {"cell": {"a": 6.514, "c": 8.153}, "sites": [["Cs", "1a", 0, 0, 0], ["Cs", "2d", "1/3", "2/3", 0.3406], ["Rb", "1b", 0, 0, 0.5], ["Cd", "2d", "1/3", "2/3", 0.8544], ["F", "3e", 0.5, 0, 0], ["F", "6i", 0.1801, 0.8199, 0.7006]], "relaxed_in": "r²SCAN", "starting_structure": "a calculated one from the Alexandria database"}, "ground_state": {"method": "r²SCAN", "program": "dft", "energy_above_hull_meV_per_atom": 20, "magnetic_order": "ferromagnetic", "kind_of_order_is_decided_in_this_method": false}, "notes_on_the_results": {"notes": ["At Cs1, Cs2, Cd, F1 and F2, a coarser mesh of k-points may change the gradient by up to a quarter, or by 0.04 × 10²¹ V/m² where it is small.", "The remaining notes are on the crystal's structure and ground state.", "The magnetic order is undecided, since a rougher run with opposed spins, which are slight within the atomic spheres, ended near or below parallel spins and wasn't followed up.", "The ground state's Fermi level lies about 0.2 eV below a gap of about 5.0 eV, with 1 hole between them for every 15 atoms."]}, "run_times": {"this_property": ["r²SCAN single point with electric field gradients, 2 runs (15 atoms, spin-polarised): 31 s (384 k-points) and 60 s (800 k-points) on 16 vCPUs."]}}